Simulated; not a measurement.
{"fragment": "Al(N(CH3)2)2F", "formula": "AlC4H12N2F", "face": "IrAl(110)", "about": "Part of a network of reactions for the thermal atomic layer deposition of IrAl on itself. The slab was cut from the crystal at rev-vdW-DF2's lattice (a = 3.006 Å), and is 6.5 Å thick, with its lowest 50% of atoms held and Al and Ir outermost. In rev-vdW-DF2 it had the lowest surface energy, by only 1 to 3%, of 8 endings of 5 low-index faces that aren't polar, each in its smallest cell, at chemical potentials midway between those of the film's equilibria with its two neighbouring solids. In rev-vdW-DF2's tests of this slab with Cl, CO and an adatom, a finer k-mesh than the energies' moved an energy of adsorption by up to 0.04 eV (2.2%), a wider cell (where the site was the same) by 0.02 eV (1.0%), and more held layers by 0.08 eV (4.1%), where the percentages are of those energies' mean size.", "method": "Plane-wave PAW DFT. rev-vdW-DF2 made the structures and vibrations, from starts that learned potentials proposed, and r²SCAN+rVV10, optB88-vdW and RPBE are single points on those structures. optB88-vdW is close kin to rev-vdW-DF2, so their agreement shows little, and RPBE has no dispersion, so it binds large fragments too weakly. A star marks what is adsorbed. Each fragment is alone in its cell on a clean face, where a film that grows is crowded and rough. Energies are electronic, with no zero-point energy unless they say so. The slab is Al32Ir32, with its lowest 32 atoms held, in a cell of 1.02 nm² by 25 Å, with a dipole correction. Its k-mesh is 2×2 shifted for structures and 3×3 for energies, which are extrapolated from a Gaussian smearing of 0.2 eV. Each energy had a search for lower electronic states. rev-vdW-DF2's also tested for a magnet, and the other methods have spin only where it found one. Free molecules and solids were relaxed in rev-vdW-DF2 too, in cells and meshes of their own, and each method has one cutoff for them and the slab. Atoms count as bonded within 1.22 times the sum of their covalent radii plus 0.1 Å, and hollows of different stacking aren't told apart. Wavenumbers are with the slab held still, so by the reduced mass the stretch of a bond to one of its atoms is too low, by up to about half where that atom is much the lighter.", "search": "The learned potential PET-MAD relaxed 112 starts, which were made by docking it at random sites. It then tried 96 changes to the lowest. Another learned potential relaxed 144 more starts. DFT relaxed 5 of the proposed structures.", "known_errors": ["Against 9 binding energies of H, O and small molecules on Ru, Rh and Ir, derived from measurements, the mean absolute error was 0.33 eV (29% of the mean size) in rev-vdW-DF2, 0.49 (43%) in r²SCAN+rVV10, 0.33 (29%) in optB88-vdW and 0.29 (25%) in RPBE. In rev-vdW-DF2, all of them were too strong. RPBE's error is mostly that of NH₃ and two alkanes, which it binds too weakly or not at all. In rev-vdW-DF2, 7 differences between them of over 0.2 eV (0.61 on average) were 25% off, and 100% had the right sign. So rev-vdW-DF2 missed our pass mark (0.2 eV and 25%, with differences under 50% off and 85% right in sign). Trends between faces are barely tested. No measured case had a halogen, a precursor or a large ligand, or was on Mo or a compound.", "In all 26 whole reactions that were checked against tabulated enthalpies (of metal halides, carbonyls and RuO₄), all four methods put the way from the gaseous precursor to the film too far uphill, by a mean 1.6 to 1.9 eV a molecule (47% to 57% of the mean size). Their spread doesn't show this error, and how it's shared among the steps is unknown.", "A random 75 early fragments were searched again, about three times as hard and from another seed. In rev-vdW-DF2 that found a state over 0.1 eV lower (3% of a mean formation energy) in 6 of them, by at most 0.8 eV. The larger ones among them had had about 50 to 65 starts on PET-MAD, where later ones have 112."], "adsorption_energy_eV": {"reaction": "Al(N(CH3)2)2F(g) → Al(N(CH3)2)2F*", "rev-vdW-DF2": -2.98, "r²SCAN+rVV10": -3.22, "optB88-vdW": -3.14, "RPBE": -1.42, "range": "1.80 eV, 67% of their mean size (0.24 eV without RPBE)", "signs": "agree"}, "formation_energy_eV": {"reaction": "Al(solid) + 4 CH4(g) + 2 NH3(g) + HF(g) → Al(N(CH3)2)2F* + 5.5 H2(g)", "rev-vdW-DF2": -1.01, "r²SCAN+rVV10": -0.77, "optB88-vdW": -1.51, "RPBE": 1.56, "range": "3.07 eV, 253% of their mean size (0.74 eV without RPBE)", "signs": "differ, but only by RPBE's"}, "desorption": {"about": "Whole, by detailed balance with an ideal gas, assuming that every collision sticks with no barrier, on 15 sites a nm². It may react sooner. The adsorbate's atoms vibrate harmonically on a rigid slab, with imaginary modes and those under 50 cm⁻¹ raised to that, which understates the entropy of what is loosely bound.", "°C": [200, 300, 400], "rev-vdW-DF2_zero_point_change_on_adsorbing_eV": 0.06, "free_energy_of_adsorption_at_10_Pa_eV": {"rev-vdW-DF2": [-1.39, -1.07, -0.76], "r²SCAN+rVV10": [-1.63, -1.31, -1.0], "optB88-vdW": [-1.55, -1.23, -0.92], "RPBE": [0.16, 0.48, 0.8]}, "log10_rate_constant_per_s": {"rev-vdW-DF2": [-11.0, -5.6, -1.9], "r²SCAN+rVV10": [-13.5, -7.7, -3.7], "optB88-vdW": [-12.7, -7.0, -3.1], "RPBE": [5.6, 8.1, 9.7], "range": [19.1, 15.8, 13.4], "range_without_RPBE": [2.5, 2.1, 1.8]}}, "in_rev-vdW-DF2": {"bonded": "Al to 2 Al and 1 Ir; N to 1 Al (×2)", "bonds_to_the_slab_Å": {"Al1–Ir(s)": [2.47], "Al1–Al(s)": [2.93, 2.93], "N6–Al(s)": [2.03], "N15–Al(s)": [2.03]}, "own_bonds_Å": {"Al1–N6": 1.98, "C2–N6": 1.48, "N6–C7": 1.49, "Al1–N15": 1.98, "C11–N15": 1.49, "N15–C16": 1.48, "Al1–F20": 1.69}, "bader_charge_e": -0.24, "bader_charges_e": {"Al1": 2.36, "C2": 0.29, "N6": -1.47, "C7": 0.29, "C11": 0.29, "N15": -1.48, "C16": 0.29, "F20": -0.88}, "work_function_eV": {"clean": 5.22, "with_it": 4.63}, "d_band_centre_of_the_bonded_atoms_when_clean_eV": -1.69, "largest_move_of_a_slab_atom_Å": 0.44, "wavenumbers_cm-1": "62 76 87 109 145 155 179 197 200 202 221 235 248 251 274 280 334 357 360 445 480 486 519 744 876 881 1016 1018 1077 1078 1085 1089 1140 1142 1202 1203 1381 1384 1410 1414 1415 1420 1429 1434 1434 1447 1450 1458 2890 2894 2910 2911 2945 2949 2976 2977 2983 2995 2997 2999", "poses_and_their_eV_above_it_on_the_structures_mesh": [["Al to 2 Al and 1 Ir; N to 1 Al (×2)", 0.0], ["Al to 2 Al and 1 Ir; N to 1 Al (×2)", 0.1], ["Al to 2 Al and 1 Ir; N to 1 Al; F to 1 Al", 0.32], ["Al to 1 Al and 2 Ir; N to 1 Al; N to 1 Ir", 0.37], ["Al to 1 Al and 2 Ir; N to 1 Ir; F to 1 Al", 0.51]], "structure_Å": "Al1 0.00 0.00 2.20; C2 -2.74 -0.81 3.10; H3 -2.61 -1.77 2.58; H4 -2.44 -0.92 4.15; H5 -3.82 -0.56 3.07; N6 -1.95 0.25 2.43; C7 -2.20 1.52 3.15; H8 -1.91 1.43 4.21; H9 -1.62 2.34 2.71; H10 -3.27 1.79 3.08; C11 2.14 -1.62 3.17; H12 2.75 -0.81 2.73; H13 2.72 -2.56 3.11; H14 1.95 -1.37 4.22; N15 0.86 -1.77 2.43; C16 0.08 -2.85 3.07; H17 0.65 -3.80 3.04; H18 -0.13 -2.61 4.13; H19 -0.87 -3.01 2.55; F20 0.67 0.93 3.43; Al(s) -2.31 0.41 0.44; Al(s) 1.15 -2.04 0.44; Ir(s) 0.29 0.41 -0.22"}, "run_times": ["a search for a fragment's poses with the learned potential PET-MAD (84 atoms): 593 s on 16 vCPUs (Intel Xeon).", "relaxations with a learned potential, and not DFT (84 atoms): 23 s on one shared H100.", "rev-vdW-DF2 relaxation of a slab, 6 runs (64 to 84 atoms): 18 to 236 s each on 16 vCPUs (AMD EPYC, Intel Xeon).", "rev-vdW-DF2 single point on a slab, with a search for lower electronic states, 3 runs (64 to 84 atoms): 13 to 178 s each on 16 vCPUs (AMD EPYC).", "r²SCAN+rVV10 single point on a slab, with a search for lower electronic states, 2 runs (64 to 84 atoms): 79 to 104 s each on 16 vCPUs (AMD EPYC).", "optB88-vdW single point on a slab, with a search for lower electronic states, 2 runs (64 to 84 atoms): 30 to 120 s each on 16 vCPUs (AMD EPYC, Intel Xeon).", "RPBE single point on a slab, with a search for lower electronic states, 2 runs (64 to 84 atoms): 19 to 71 s each on 16 vCPUs (AMD EPYC, Intel Xeon).", "rev-vdW-DF2 force constants of an adsorbate by finite differences in the DFT code, 4 runs (84 atoms): 301 to 757 s each on 16 vCPUs (AMD EPYC, Intel Xeon)."]}